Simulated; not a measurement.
{"formula": "Pd2AuAs", "space_group": "Cmcm", "property": "Mössbauer parameters", "of": {"nucleus": "197Au"}, "method": {"name": "r²SCAN", "program": "dft", "known_error": "Those of linear gold(I) were 11 to 38% too small, and those of square-planar gold(III) up to 1.9 mm/s off, most of all where the measured one is near zero."}, "notes": ["Spin–orbit coupling is left out, which can move the gradients at and beside Au. In our tests it moved some heavy elements' by next to nothing, and Bi's in Bi₂Se₃ by over half."], "caution": "The crystal's structure or ground state is in some doubt; see the notes after the results.", "structure": {"cell": {"a": 3.371, "b": 10.567, "c": 7.289}, "sites": [["Pd", "8f", 0, 0.1356, 0.042], ["Au", "4c", 0, 0.4646, 0.25], ["As", "4c", 0, 0.7449, 0.25]], "relaxed_in": "r²SCAN", "starting_structure": "a calculated one from the Alexandria database"}, "values": {"sites": {"Au": {"isomer_shift_mm_per_s": null, "quadrupole_splitting_mm_per_s": 0.95, "Vzz_1e21_V_per_m2": 8.7, "asymmetry": 0.43, "Vzz_axis": "along b (towards a neighbouring As)"}}}, "ground_state": {"method": "r²SCAN", "program": "dft", "energy_above_hull_meV_per_atom": 59, "magnetic_order": "none"}, "notes_on_the_results": {"notes": ["The parameters are for atoms at rest. Velocities are for the γ ray of 77.3 keV. The splitting has the sign of eQVzz, for the ground level's tabulated quadrupole moment Q of +547 mb (Stone, IAEA, INDC(NDS)-0833, 2021).", "At Au the isomer shift comes out as −0.30 mm/s.", "At Au, a coarser mesh of k-points changes the quadrupole splitting by 0.05 mm/s.", "By Löwdin's projections in the DFT code, Au's d orbitals hold 9.73 electrons, and dxy + dx²−y² − (dxz + dyz)/2 − dz² is +0.03, with z along the axis of Vzz. These counts move charge from anions to cations, so they compare only between sites with like neighbours, and to about 0.03 electron. A positive imbalance makes Vzz more positive, but uneven p orbitals, which aren't counted, often outweigh it.", "The isomer shift is against a source in Pt, from the density at the nucleus by a straight line that is fitted to the measured shifts of 12 sites. It misses those by nearly a fifth of their range, so the shift isn't given as a value.", "The remaining notes are on the crystal's structure and ground state.", "Started from a learned potential's guess instead, DFT relaxes the crystal into another form, with space group Cmcm and 16.81 Å³ per atom, which is 13 meV per atom lower, and which the energy above the hull doesn't count."]}, "run_times": {"this_property": ["r²SCAN single point with electric field gradients (8 atoms, 3,072 k-points): 67 s on 4 vCPUs (Intel Xeon).", "r²SCAN single point with electric field gradients on a coarser k-mesh as a check (8 atoms, 1,500 k-points): 2.0 min on 4 vCPUs (Intel Xeon).", "r²SCAN single point (8 atoms, 750 k-points): 44 s on 4 vCPUs (Intel Xeon).", "Together these used 16 vCPU-minutes."]}}